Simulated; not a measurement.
{"series": "Ir(C2H4)2(acac)* → Ir(CH3C(O)CC(CH3)O)(C2H4)2* + H* (acac is acetylacetonate, C5H7O2) on Ir(211)", "what_changes": "the layer that covers the face", "about": "These values are gathered from the members' own records, and the series may have further members that aren't given here. A pair of members is compared in the methods that have both. The methods disagree on it if two put it in opposite orders, each by more than any stated margin, and it's otherwise too close to tell if one is within that margin. Signs are counted likewise. A percentage is null where the mean size is within the margin. Agreement between methods doesn't show that they're right.", "quantities": [{"quantity": "the top above the free molecule, in eV", "methods_and_checks": ["Plane-wave PAW DFT. rev-vdW-DF2 made the structures and vibrations, from starts that learned potentials proposed, and r²SCAN+rVV10, optB88-vdW and RPBE are single points on those structures. optB88-vdW is close kin to rev-vdW-DF2, so their agreement shows little. RPBE has no dispersion, so it binds large fragments too weakly, to the slab and to each other. A star marks what is adsorbed. Energies are electronic, with no zero-point energy unless they say so. PET-MAD ran with D3 dispersion. A covered cell keeps its whole layer, and no barrier to getting through that is counted. Against 15 barriers of small molecules on Ru, Rh, Ir and NiAl, derived from measurements (three are those of functionals that match molecular beams, one of them RPBE), the mean absolute error was 0.41 eV (46% of the mean size) in rev-vdW-DF2, 0.50 (55%) in r²SCAN+rVV10, 0.35 (39%) in optB88-vdW and 0.16 (18%) in RPBE. On average rev-vdW-DF2 put the 7 from the gas 0.56 eV (77%) too low, the 5 splittings on the surface 0.29 eV (31%) too low and the 3 recombinations 0.28 eV (22%) too high. In rev-vdW-DF2, 29 differences between them of over 0.2 eV (0.87 on average) were 58% off, and 86% had the right sign. So rev-vdW-DF2 missed our pass mark (0.2 eV and 25%, with differences under 50% off and 85% right in sign). RPBE met it. Trends between faces are barely tested. No measured case had a halogen, a precursor or a large ligand, or was on Mo or a silicide. That check is of clean faces. Among spectators only two values were checked, water's binding among O on Ru and CO's barrier to burning among O on Rh (with 0.44 of a layer, against the measured 0.5), and the mean absolute error was 0.18 eV (20% of the mean size) in rev-vdW-DF2, 0.33 (37%) in r²SCAN+rVV10, 0.18 (21%) in optB88-vdW and 0.27 (30%) in RPBE. These are too few for a pass."], "members": [{"member": "none", "rev-vdW-DF2": -2.37, "r²SCAN+rVV10": -2.98, "optB88-vdW": -2.3, "RPBE": 0.11}, {"member": "acac*, 3 in the cell, or 1.6 a nm² (acac is acetylacetonate, C5H7O2)", "note": "Its own record lists doubts. ", "rev-vdW-DF2": -1.42, "r²SCAN+rVV10": -1.99, "optB88-vdW": -1.51, "RPBE": 1.58}, {"member": "B*, 4 in the cell, or 2.2 a nm²", "note": "Its own record lists doubts.", "rev-vdW-DF2": -2.6, "r²SCAN+rVV10": -3.16, "optB88-vdW": -2.42, "RPBE": 0.29}, {"member": "Si*, 4 in the cell, or 2.2 a nm²", "note": "Its own record lists doubts.", "rev-vdW-DF2": -3.02, "r²SCAN+rVV10": -3.79, "optB88-vdW": -2.83, "RPBE": 0.16}, {"member": "Al*, 8 in the cell, or 4.4 a nm²", "note": "Its own record lists doubts.", "rev-vdW-DF2": -3.04, "r²SCAN+rVV10": -3.57, "optB88-vdW": -3.05, "RPBE": -0.78}, {"member": "H*, 10 in the cell, or 5.5 a nm²", "note": "Its own record lists doubts.", "rev-vdW-DF2": -0.94, "r²SCAN+rVV10": -1.55, "optB88-vdW": -0.84, "RPBE": 1.64}, {"member": "CH3*, 12 in the cell, or 6.6 a nm²", "note": "Its own record lists doubts.", "rev-vdW-DF2": 0.78, "r²SCAN+rVV10": 0.34, "optB88-vdW": 0.74, "RPBE": 4.56}, {"member": "CO*, 14 in the cell, or 7.7 a nm²", "note": "Its own record lists doubts.", "rev-vdW-DF2": -0.21, "r²SCAN+rVV10": -0.88, "optB88-vdW": -0.06, "RPBE": 4.38}, {"member": "NH*, 14 in the cell, or 7.7 a nm²", "note": "Its own record lists doubts.", "rev-vdW-DF2": 0.35, "r²SCAN+rVV10": -0.28, "optB88-vdW": 0.39, "RPBE": 3.62}, {"member": "O*, 14 in the cell, or 7.7 a nm²", "note": "Its own record lists doubts.", "rev-vdW-DF2": -0.58, "r²SCAN+rVV10": -1.23, "optB88-vdW": -0.61, "RPBE": 2.53}], "agreement": {"margin": 0.05, "all methods but RPBE": {"on_each_member's_sign": {"agree": 9, "disagree": 1}, "on_each_pair's_order": {"agree": 44, "disagree": 1}}, "all methods": {"on_each_member's_sign": {"agree": 2, "disagree": 8}, "on_each_pair's_order": {"agree": 41, "disagree": 3, "too_close_to_tell": 1}}, "r²SCAN+rVV10 against rev-vdW-DF2": {"on_each_member's_sign": {"agree": 9, "disagree": 1}, "on_each_pair's_order": {"agree": 44, "disagree": 0, "too_close_to_tell": 1}, "mean_difference": -0.604, "mean_absolute_difference_as_percent_of_the_mean_size": 39.5, "mean_absolute_difference_in_changes_between_members_as_percent_of_their_mean_size": 6.0}, "optB88-vdW against rev-vdW-DF2": {"on_each_member's_sign": {"agree": 10, "disagree": 0}, "on_each_pair's_order": {"agree": 44, "disagree": 0, "too_close_to_tell": 1}, "mean_difference": 0.056, "mean_absolute_difference_as_percent_of_the_mean_size": 5.9, "mean_absolute_difference_in_changes_between_members_as_percent_of_their_mean_size": 7.0}, "RPBE against rev-vdW-DF2": {"on_each_member's_sign": {"agree": 3, "disagree": 7}, "on_each_pair's_order": {"agree": 41, "disagree": 2, "too_close_to_tell": 2}, "mean_difference": 3.11, "mean_absolute_difference_as_percent_of_the_mean_size": 203.4, "mean_absolute_difference_in_changes_between_members_as_percent_of_their_mean_size": 45.5}}}]}